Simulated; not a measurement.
{"formula": "LiMn5Br12", "space_group": "C2/m", "property": "magnetic ground state among collinear orders", "method": {"name": "r²SCAN+U+rVV10 (U = 1.7 eV on Mn)", "program": "dft", "known_error": "On oxides and halides with a U in our tests, it told rightly whether a magnet has a net moment or is an antiferromagnet in 158 of 184, missed measured ordered moments by 0.3 μB on average, and gave an order to 10 of 11 that really have none. Its competing phases and elements may have used any of our builds. Put on one zero, their energies agreed within 0.13 meV per atom in nine of ten, but about one magnetic run in fifty ended in another state."}, "notes": ["The moments are spins alone, and a site's is that within a sphere whose radius is about 0.4 of its atom's shortest bond.", "A label such as Mn1 counts that element's sites, in the structure's order.", "The polarisation is averaged over about 0.1 eV."], "caution": "Some of these results are doubtful; see the notes after them.", "structure": {"cell": {"a": 6.582, "b": 11.571, "c": 12.607, "beta": 80.89}, "sites": [["Li", "2a", 0, 0, 0], ["Mn", "2d", 0, 0.5, 0.5], ["Mn", "4g", 0, 0.3365, 0], ["Mn", "4h", 0, 0.1665, 0.5], ["Br", "4i", 0.1287, 0, 0.6232], ["Br", "4i", 0.2985, 0, 0.1211], ["Br", "8j", 0.1287, 0.3333, 0.6226], ["Br", "8j", 0.2161, 0.1707, 0.881]], "relaxed_in": "r²SCAN+U+rVV10 (U = 1.7 eV on Mn)", "starting_structure": "a guess, made by putting other elements into another crystal's structure, and relaxing or resizing it with learned potentials"}, "values": {"magnetic_order": "ferromagnetic", "kind_of_order_is_decided_in_this_method": false, "net_moment_μB_per_formula_unit": 24.0, "magnetisation_T": 0.59, "site_moments_μB": {"Mn1": 4.55, "Mn2": 4.34, "Mn3": 4.55, "Br1": 0.06, "Br3": 0.06, "Br4": -0.04}, "spin_polarisation_at_fermi_level_percent": 100, "whole_band_gap_of_the_insulating_spin_eV": 4.01, "list_of_orders": [{"order": "parallel spins", "energy_meV_per_magnetic_atom": 0}, {"order": "spins opposed in none of the Mn2–Mn2 pairs at 3.78 Å, half of the Mn1–Mn3 pairs at 3.81 Å and none of the Mn1–Mn2 pairs at 6.58 Å", "energy_meV_per_magnetic_atom": 1.3}, {"order": "spins opposed in none of the Mn2–Mn2 pairs at 3.78 Å, none of the Mn1–Mn3 pairs at 3.81 Å and half of the Mn1–Mn2 pairs at 6.58 Å", "energy_meV_per_magnetic_atom": 1.8}, {"order": "spins opposed in all of the Mn2–Mn2 pairs at 3.78 Å, half of the Mn1–Mn3 pairs at 3.81 Å and half of the Mn1–Mn2 pairs at 6.58 Å", "energy_meV_per_magnetic_atom": 7.9}]}, "ground_state": {"method": "r²SCAN+U+rVV10", "program": "dft", "energy_above_hull_meV_per_atom": 16}, "notes_on_the_results": {"notes": ["By their coarse meshes of k-points, the list's energies can be several meV off.", "The magnetic order is undecided, since the lowest states are too close to rank with confidence. One of them has a net moment of 14.0 μB per formula unit, and the values are for another.", "This is the lowest state found from 34 collinear starts. The list's distances and energies, per Mn, are from rougher runs with fewer k-points, on the structure relaxed from parallel spins. With the two compared states relaxed and with the full k-points, the best other state lies 1.3 meV per Mn higher. The list leaves out further states, from +2.2 up.", "The electrons with a U may settle in several states, and this is the lowest that a search found in this cell.", "The ground state's Fermi level lies about 0.2 eV below a gap of about 3.1 eV, with 1 hole between them for every 18 atoms. It is a half-metal, with its gap in the minority spin.", "The crystal comes out as a metal with its U, which suits insulators: a U favours moments, and an order of charges or orbitals that would open a gap can be missed."]}}